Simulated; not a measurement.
{"formula": "Sc7GeS5", "space_group": "Cmcm", "property": "surface energy and work function", "of": {"face": "(1 0 0)", "termination": "Sc7GeS5, with Sc7GeS5 at 1.85 Å beneath it as cut"}, "method": {"name": "r²SCAN on a slab", "program": "dft", "known_error": "In our r²SCAN tests, work functions were 0.2 eV too low on average and up to 0.7 (37 faces of 16 crystals), and five elements' mean surface energies within 21% of measurement; compounds' are untested."}, "notes": ["The surface stress is rough: in our test on one face of a metal, it went from 0.8 to 1.9 N/m with the mesh and the thickness.", "The slab is bare and stoichiometric. A learned potential (PET-OMat) chose its cut and starting positions, from which r²SCAN relaxed it. A reconstruction may have been missed, and no other thickness was tried."], "values": {"surface_energy_J_per_m2": 1.32, "work_function_eV": 3.18, "tensile_surface_stress_averaged_over_directions_N_per_m": 0.3, "outer_atoms_move_out_from_slab_middle_A": {"Sc": {"least": -0.34, "greatest": -0.16}, "Ge": 0.03, "S": 0.07}}, "structure": {"cell": {"a": 3.707, "b": 12.062, "c": 21.574}, "sites": [["Sc", "4c", 0, 0.4677, 0.25], ["Sc", "8f", 0, 0.094, 0.6148], ["Sc", "8f", 0, 0.1837, 0.1783], ["Sc", "8f", 0, 0.3606, 0.537], ["Ge", "4c", 0, 0.8047, 0.25], ["S", "4a", 0, 0, 0], ["S", "8f", 0, 0.2749, 0.0726], ["S", "8f", 0, 0.4526, 0.6429]], "relaxed_in": "r²SCAN", "starting_structure": "a calculated one from the Alexandria database", "slab": {"atoms": 156, "thickness_A": 11.1, "surface_cell": {"a": 12.06, "b": 21.57, "gamma": 90.0}}}, "ground_state": {"method": "r²SCAN", "program": "dft", "energy_above_hull_meV_per_atom": 15, "magnetic_order": "none"}, "notes_on_the_results": {"notes": ["The cut breaks 15.4 Sc–S (2.59 to 2.63 Å), 13.8 Sc–Sc (3.53 to 3.62 Å) and 4.6 Sc–Ge (2.70 to 2.82 Å) bonds per nm², for the two new faces together."]}, "run_times": {"this_property": ["The learned potential PET-OMat, first guess at the structure, which DFT may not use (26 atoms): 12 s on 4 vCPUs (Intel Xeon).", "The learned potential PET-OMat, screening and relaxations of candidate slabs, 4 runs: from 8 s (at most 112 atoms) to 5.0 min (at most 112 atoms, 13 faces) on 16 vCPUs (AMD EPYC), summing to 7.7 min.", "r²SCAN relaxation in a fixed cell, 5 runs (cell with vacuum): from 83 s (52 atoms, 30 k-points, 6 steps) to 3.2 min (104 atoms, 10 k-points, 5 steps) on 16 vCPUs, summing to 12 min.", "r²SCAN single point, 8 runs: from 94 s (26 atoms, 540 k-points) to 4.3 min (26 atoms, 525 k-points) on 16 vCPUs, summing to 20 min.", "r²SCAN single point (26 atoms, 504 k-points): 8.1 min on 4 vCPUs (Intel Xeon Platinum 8259CL).", "Together these used 11 vCPU-hours.", "These runs were for 5 cuts of its faces together."]}}